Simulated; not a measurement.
{"material": "amorphous SiO₂/largely crystalline HfO₂ with an oxide layer of 75% Yb and 25% Ta", "family": "dipole layers between amorphous silica and largely crystalline hafnia", "design": {"dopant": "Yb", "codopant": "Ta", "share": 25}, "added_cations_1e14_per_cm2": {"Ta": 1.81, "Yb": 5.44}, "method": "Learned potentials made this structure. NEP89 quenched the two films, and PET-MAD relaxed them, and then, with every mass set to 25 u, melted the middle of the stack at 5000 K, held it at 3200 K for 4.5 ps, cooled it to 1400 K in 9 ps and then to 100 K, and relaxed it. r²SCAN in VASP at 420 eV (PAW, Γ point, dipole correction) then relaxed it for up to 12 steps, towards 0.12 eV/Å. Atoms tagged 0 stayed where the potentials put them, and those tagged 2 moved as one body. A threshold shift is the vacuum step of a blank, which is the same stack with a layer of HfO₂, less this stack's. The learned potential is poor for open 4f shells, so it melted Lu in place of Yb, and only the DFT relaxation tells the two apart. There Yb is trivalent, with its 4f electrons held in the core, so their levels are left out of the gap. Our DFT code has no PAW file of Eu, Gd or Yb with 4f in the core, so VASP calculated these cells. The undoped ones are our DFT code's.", "check_against_measurements": "This method missed its check: for six elements, differences between mean shifts were 0.32 V off, where 0.25 was allowed and predicting no change gives 0.44. That supports a large change's direction, and not its size. The other quantities are unchecked. No measured shift was compared for Yb.", "limits": "There is no silicon channel, gate metal or fixed charge, and the layer was put at the interface by hand. The potentials have no explicit long-range electrostatics. PET-MAD's energies favour large dipoles more than r²SCAN's do, so it probably exaggerates differences between layers. The slab's free faces can set its gap. The melt's height is fixed by an assumed volume for each oxide, which the added thickness mostly repeats.", "note": "This is one small glass. Its step scatters from glass to glass by 0.6 to 1.2 V, depending on the layer, so only the mean of many is a prediction. A state's shares are of its weight inside VASP's PAW spheres, and another division would give other shares.", "zero_of_the_shifts": "The blank only adds HfO₂ to HfO₂, which should shift nothing, yet its vacuum step lies 0.26 ± 0.05 V from that of the stack with no layer, for an unknown cause. So the zero of these shifts is unsure by about that much, and those from the blank were mostly more negative than the measured ones.", "threshold_shift_of_all_cells_V": {"mean": 0.003, "standard_error": 0.075, "cells": 128, "mean_from_the_stack_with_no_layer": 0.268}, "r2SCAN": {"vacuum_step_hafnia_less_silica_eV": -1.689, "slab_gap_eV": 4.184, "highest_filled_state_shares": {"O": 0.88, "Si": 0.0, "Hf": 0.05, "Yb": 0.05, "Ta": 0.02}, "lowest_empty_state_shares": {"O": 0.13, "Si": 0.03, "Hf": 0.02, "Yb": 0.03, "Ta": 0.79}, "threshold_shift_V": -0.169, "largest_force_left_eV_per_angstrom": 0.107, "dopants": {"Ta": {"effective_coordination_number": 4.83, "oxygen_bond_angstrom": 1.927, "share_of_its_oxygens_on_Si": 0.55, "share_of_its_oxygens_on_Hf": 0.18}, "Yb": {"effective_coordination_number": 5.57, "oxygen_bond_angstrom": 2.22, "share_of_its_oxygens_on_Si": 0.38, "share_of_its_oxygens_on_Hf": 0.54}}, "Si_O_Si_bridges": 41, "oxygens_on_one_Si": 14, "O_O_bonds": 0}, "structure_from_the_learned_potentials": {"cell_angstrom": [10.5, 10.5, 29.0], "elements": "O O Si O Si O O O O O Si Si O O O O O O O Si O O Si O O O O O Si O O O O Si O Si O Si O O Si O O O Si O O O Si O Si Si Si Si Si O O O O O O O O O Si Si Si Si O Si O Si Hf O O O Hf Hf O O O O O O Hf Hf O O O O O O O O O O O O O O O Hf Hf O O Hf Hf O O Hf Hf O O O Hf O O Hf Hf Hf O Hf O O O O O Hf O O Hf Hf O Hf O O O O Hf Hf O O Hf Hf O O Yb Yb Ta O O Yb O Ta O O Yb O O O O O Yb O Yb O", "tags": "0001001101111000001110110011010100000101011001001011111111001111100000001122122121212221211112212222221121111222212211221121211222112111121211121111111111111111111111", "positions_angstrom": [[3.497, 2.172, 6.236], [4.709, 10.22, 8.563], [0.591, 2.062, 8.598], [7.416, 2.563, 9.215], [2.102, 1.363, 6.246], [1.678, 7.81, 5.138], [0.85, 2.194, 10.177], [2.968, 3.545, 11.295], [9.574, 1.588, 8.254], [8.663, 0.692, 10.535], [6.817, 3.961, 9.683], [8.268, 6.187, 11.144], [5.524, 3.781, 10.652], [1.025, 2.388, 5.581], [9.637, 4.157, 6.329], [4.038, 8.484, 5.79], [7.383, 0.137, 8.205], [5.687, 0.768, 6.396], [4.512, 8.265, 10.83], [4.265, 4.518, 11.337], [9.87, 6.377, 10.664], [10.448, 8.305, 8.871], [4.6, 1.012, 9.579], [7.895, 4.706, 10.611], [1.365, 6.654, 7.519], [8.922, 6.267, 7.95], [7.856, 7.379, 10.032], [2.271, 7.738, 9.802], [2.509, 8.99, 5.896], [7.072, 7.091, 15.301], [2.26, 10.498, 5.371], [3.16, 1.115, 10.303], [4.19, 7.248, 8.167], [8.236, 1.189, 9.073], [9.948, 6.637, 5.603], [6.011, 10.142, 7.537], [7.526, 5.428, 5.909], [3.827, 7.26, 9.764], [5.747, 3.474, 6.311], [4.642, 9.94, 12.815], [4.978, 2.168, 6.85], [8.98, 7.634, 17.022], [7.709, 6.232, 12.652], [4.911, 2.234, 8.494], [9.001, 5.64, 6.458], [7.241, 9.962, 12.314], [5.216, 6.1, 6.271], [1.629, 1.094, 7.794], [0.076, 5.085, 14.753], [0.963, 3.523, 7.958], [4.312, 8.385, 12.455], [9.327, 7.165, 9.263], [5.916, 0.38, 12.359], [2.179, 2.142, 11.09], [8.685, 7.226, 15.487], [3.941, 5.788, 10.396], [4.561, 4.897, 12.905], [10.084, 5.595, 18.283], [6.573, 4.87, 8.364], [2.074, 9.091, 7.449], [6.112, 1.599, 13.424], [5.641, 0.907, 10.817], [9.167, 0.95, 13.224], [1.67, 1.692, 12.556], [8.786, 10.44, 11.984], [6.244, 4.941, 6.757], [4.938, 7.596, 6.799], [1.471, 7.997, 8.444], [6.199, 8.6, 7.071], [1.042, 6.544, 5.92], [1.518, 5.007, 5.636], [0.704, 3.779, 6.356], [10.002, 9.204, 19.724], [3.171, 1.101, 14.896], [6.494, 6.61, 22.047], [9.994, 4.086, 21.857], [6.299, 4.146, 19.679], [8.244, 5.494, 22.339], [8.24, 9.373, 23.792], [8.405, 1.274, 16.108], [6.494, 4.085, 21.855], [8.249, 5.052, 20.145], [2.994, 6.609, 22.048], [5.132, 2.238, 16.618], [4.743, 5.495, 22.339], [1.242, 0.247, 22.325], [8.247, 6.934, 23.859], [6.836, 2.345, 19.017], [9.993, 1.366, 22.039], [2.498, 7.454, 16.038], [8.23, 0.015, 20.137], [0.776, 6.028, 13.605], [4.776, 5.389, 20.271], [4.741, 9.374, 23.796], [4.744, 6.934, 23.862], [1.296, 5.388, 20.276], [6.491, 9.337, 21.843], [4.742, 4.12, 23.808], [9.994, 6.612, 22.037], [4.741, 1.678, 23.853], [9.994, 9.34, 21.841], [6.494, 8.084, 23.429], [4.766, 7.331, 17.053], [4.808, 10.193, 20.159], [2.994, 9.335, 21.842], [8.136, 6.454, 18.477], [10.243, 4.148, 19.672], [9.616, 2.48, 18.734], [9.136, 5.684, 15.187], [1.242, 5.494, 22.338], [9.994, 8.082, 23.424], [1.244, 4.121, 23.81], [1.243, 1.678, 23.855], [4.797, 5.908, 15.429], [2.994, 8.083, 23.43], [2.992, 1.361, 22.037], [1.012, 8.061, 19.104], [5.003, 1.391, 18.317], [9.993, 2.828, 23.437], [6.493, 2.827, 23.435], [4.646, 8.973, 16.077], [2.779, 9.553, 15.48], [8.242, 4.12, 23.811], [3.575, 8.004, 18.529], [2.992, 4.085, 21.854], [8.389, 7.938, 19.848], [6.329, 7.707, 18.349], [4.742, 0.245, 22.323], [1.238, 6.933, 23.859], [6.493, 1.362, 22.041], [8.215, 1.188, 18.11], [3.029, 4.388, 19.693], [8.243, 1.678, 23.857], [2.895, 9.458, 19.611], [1.13, 0.022, 20.141], [1.532, 3.11, 19.168], [1.11, 5.31, 15.994], [1.242, 9.373, 23.795], [1.47, 6.593, 17.649], [8.243, 0.248, 22.324], [4.474, 2.983, 19.449], [9.765, 10.317, 18.022], [6.63, 9.215, 19.687], [2.993, 2.827, 23.433], [10.34, 3.528, 14.302], [6.715, 4.096, 14.399], [8.27, 2.444, 14.354], [0.56, 8.177, 13.03], [1.649, 2.136, 14.418], [3.027, 5.501, 18.02], [9.482, 8.313, 14.612], [10.088, 10.16, 15.731], [5.365, 7.394, 13.142], [6.239, 5.924, 14.001], [1.491, 9.851, 16.877], [6.516, 10.456, 18.113], [1.074, 1.284, 18.14], [0.67, 1.645, 15.964], [1.164, 9.808, 14.26], [2.869, 7.936, 13.107], [9.803, 9.228, 11.834], [3.14, 0.578, 18.417], [2.84, 5.932, 14.452], [6.694, 5.161, 18.039], [4.836, 2.81, 14.693], [2.725, 3.649, 14.541]]}, "structure_after_r2SCAN": {"cell_angstrom": [10.5, 10.5, 29.0], "elements": "O O Si O Si O O O O O Si Si O O O O O O O Si O O Si O O O O O Si O O O O Si O Si O Si O O Si O O O Si O O O Si O Si Si Si Si Si O O O O O O O O O Si Si Si Si O Si O Si Hf O O O Hf Hf O O O O O O Hf Hf O O O O O O O O O O O O O O O Hf Hf O O Hf Hf O O Hf Hf O O O Hf O O Hf Hf Hf O Hf O O O O O Hf O O Hf Hf O Hf O O O O Hf Hf O O Hf Hf O O Yb Yb Ta O O Yb O Ta O O Yb O O O O O Yb O Yb O", "tags": "0001001101111000001110110011010100000101011001001011111111001111100000001122122121212221211112212222221121111222212211221121211222112111121211121111111111111111111111", "positions_angstrom": [[3.497, 2.172, 6.236], [4.709, 10.22, 8.563], [0.591, 2.062, 8.598], [7.42, 2.558, 9.188], [2.102, 1.363, 6.246], [1.678, 7.81, 5.138], [0.874, 2.216, 10.163], [2.995, 3.558, 11.269], [9.574, 1.588, 8.254], [8.728, 0.735, 10.527], [6.838, 3.951, 9.662], [8.443, 6.112, 11.119], [5.523, 3.739, 10.577], [1.025, 2.388, 5.581], [9.637, 4.157, 6.329], [4.038, 8.484, 5.79], [7.383, 0.137, 8.205], [5.687, 0.768, 6.396], [4.631, 8.296, 10.693], [4.308, 4.511, 11.281], [10.004, 6.252, 10.539], [10.448, 8.305, 8.871], [4.653, 1.004, 9.571], [7.905, 4.672, 10.62], [1.365, 6.654, 7.519], [8.922, 6.267, 7.95], [7.964, 7.342, 10.09], [2.279, 7.748, 9.815], [2.509, 8.99, 5.896], [7.371, 7.058, 15.143], [2.26, 10.498, 5.371], [3.222, 1.119, 10.289], [4.19, 7.248, 8.167], [8.236, 1.189, 9.073], [9.948, 6.637, 5.603], [6.011, 10.142, 7.537], [7.526, 5.428, 5.909], [3.842, 7.267, 9.743], [5.747, 3.474, 6.311], [4.894, 9.844, 12.774], [4.978, 2.168, 6.85], [9.409, 7.737, 16.66], [8.111, 6.169, 12.672], [4.911, 2.234, 8.494], [9.001, 5.64, 6.458], [7.441, 9.816, 12.177], [5.216, 6.1, 6.271], [1.629, 1.094, 7.794], [0.369, 5.058, 14.521], [0.963, 3.523, 7.958], [4.611, 8.301, 12.325], [9.378, 7.141, 9.244], [6.149, 0.279, 12.252], [2.227, 2.15, 11.024], [9.001, 7.228, 15.17], [3.951, 5.81, 10.402], [4.733, 4.856, 12.818], [10.477, 5.641, 17.917], [6.573, 4.87, 8.364], [2.074, 9.091, 7.449], [6.425, 1.527, 13.254], [5.745, 0.842, 10.757], [9.409, 0.746, 13.156], [1.744, 1.599, 12.449], [8.982, 10.324, 11.865], [6.244, 4.941, 6.757], [4.938, 7.596, 6.799], [1.471, 7.997, 8.444], [6.199, 8.6, 7.071], [1.042, 6.544, 5.92], [1.518, 5.007, 5.636], [0.704, 3.779, 6.356], [10.46, 9.228, 19.304], [3.457, 1.085, 14.625], [6.97, 6.666, 21.598], [10.47, 4.143, 21.408], [6.755, 4.182, 19.265], [8.72, 5.551, 21.89], [8.716, 9.43, 23.344], [8.754, 1.287, 15.828], [6.97, 4.142, 21.406], [8.692, 5.116, 19.738], [3.469, 6.666, 21.599], [5.555, 2.25, 16.298], [5.219, 5.552, 21.89], [1.718, 0.303, 21.876], [8.723, 6.991, 23.41], [7.28, 2.371, 18.672], [10.469, 1.423, 21.59], [2.771, 7.461, 15.815], [8.69, 0.057, 19.737], [1.07, 5.987, 13.367], [5.247, 5.442, 19.841], [5.217, 9.431, 23.348], [5.22, 6.99, 23.413], [1.771, 5.459, 19.811], [6.967, 9.394, 21.394], [5.218, 4.177, 23.359], [10.47, 6.668, 21.588], [5.217, 1.735, 23.404], [10.47, 9.397, 21.392], [6.97, 8.141, 22.98], [5.172, 7.307, 16.802], [5.284, 10.31, 19.754], [3.469, 9.392, 21.394], [8.559, 6.502, 18.09], [10.704, 4.185, 19.26], [10.074, 2.511, 18.395], [9.45, 5.667, 15.002], [1.718, 5.551, 21.889], [10.47, 8.139, 22.975], [1.72, 4.177, 23.361], [1.719, 1.735, 23.407], [5.097, 5.892, 15.223], [3.469, 8.14, 22.981], [3.468, 1.418, 21.588], [1.477, 8.109, 18.714], [5.464, 1.405, 17.99], [10.469, 2.884, 22.988], [6.969, 2.884, 22.986], [4.976, 8.887, 15.746], [3.126, 9.499, 15.13], [8.718, 4.177, 23.362], [4.125, 8.066, 18.3], [3.468, 4.142, 21.405], [8.85, 7.993, 19.441], [6.783, 7.72, 18.007], [5.218, 0.302, 21.874], [1.714, 6.99, 23.41], [6.969, 1.418, 21.592], [8.665, 1.219, 17.801], [3.509, 4.43, 19.26], [8.719, 1.735, 23.408], [3.358, 9.544, 19.21], [1.569, 0.076, 19.726], [1.987, 3.208, 18.702], [1.435, 5.258, 15.747], [1.718, 9.43, 23.346], [1.844, 6.559, 17.373], [8.719, 0.305, 21.875], [4.938, 3.039, 19.056], [10.192, 10.344, 17.647], [7.084, 9.251, 19.28], [3.469, 2.884, 22.984], [10.617, 3.509, 14.064], [6.976, 4.028, 14.144], [8.534, 2.385, 14.097], [0.85, 8.094, 12.692], [1.927, 2.169, 14.239], [3.538, 5.592, 17.627], [9.74, 8.266, 14.204], [10.394, 10.101, 15.381], [5.745, 7.292, 12.825], [6.515, 5.87, 13.854], [1.926, 9.907, 16.554], [6.974, 10.482, 17.732], [1.507, 1.305, 17.781], [0.926, 1.601, 15.698], [1.471, 9.652, 13.97], [3.207, 7.817, 13.004], [10.031, 9.175, 11.561], [3.592, 0.664, 18.049], [3.114, 5.901, 14.294], [7.15, 5.183, 17.63], [5.109, 2.791, 14.419], [3.033, 3.653, 14.397]]}, "run_times": ["melt and quench of 2 cells with the learned potential PET-MAD, 64 runs (166 atoms): 2,061 to 5,567 s each on 4 vCPUs (AMD EPYC, Intel Xeon).", "r²SCAN relaxation in VASP, 128 runs (166 atoms): 935 to 7,889 s each on 16 vCPUs (AMD EPYC, Intel Xeon).", "HSE06 single point in VASP, 4 runs (166 atoms): 1,552 to 1,945 s each on 16 vCPUs (AMD EPYC)."]}